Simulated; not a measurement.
{"formula": "NaLi2VBr6", "space_group": "R3", "property": "band gap", "method": {"name": "HSE06, without phonons or spin–orbit coupling", "program": "dft", "known_error": "In our tests on 44 magnetic insulators of 3d metals, HSE06 missed the measured gap, mostly an edge of absorption, by 0.7 eV on average, and was usually too wide."}, "notes": ["The least direct gap is taken within one spin.", "HSE06's band edges were sought on its k-mesh, at points where the ground state's bands lie at or near their edges, and where its own levels pointed to a narrower gap. So a place that symmetry doesn't fix is usually taken from those bands, and is only rough.", "Excitations within a partly filled d shell can absorb light far below this gap.", "Coordinates of k are in the reciprocal axes of the conventional cell.", "The remaining notes are on the crystal's structure and ground state.", "r²SCAN+U+rVV10 can choose the wrong magnetic order, or give one to a crystal that really has none."], "values": {"band_gap_eV": 2.55, "gap_type": "indirect", "valence_top_at": "near k = (0.51, −0.5, 0.01)", "conduction_bottom_at": "Γ", "least_direct_gap_eV": 2.64, "least_direct_gap_at": "Γ", "sizes_of_the_largest_moments_within_atomic_spheres_μB": {"V": 1.85}}, "structure": {"cell": {"a": 6.751, "c": 18.594}, "sites": [["Na", "3a", 0, 0, 0], ["Li", "3a", 0, 0, 0.1872], ["Li", "3a", 0, 0, 0.6964], ["V", "3a", 0, 0, 0.5086], ["Br", "9b", 0.0171, 0.3461, 0.101], ["Br", "9b", 0.0418, 0.6868, 0.2586]], "relaxed_in": "r²SCAN+U+rVV10 (U = 1 eV on V)", "starting_structure": "a calculated one from the Alexandria database"}, "ground_state": {"method": "r²SCAN+U+rVV10", "program": "dft", "energy_above_hull_meV_per_atom": 32, "band_gap_eV": 1.29, "magnetic_order": "ferromagnetic"}, "notes_on_the_results": {"notes": ["Both edges belong to the majority spin."]}, "run_times": {"this_property": ["HSE06 single point with band energies (10 atoms, 3×3×3 k-mesh, bands at 5 k-points, spin-polarised): 30 s on 16 vCPUs (Intel Xeon)."]}}